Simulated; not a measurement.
{"formula": "LiCl·H2O", "space_group": "Cmcm", "property": "point defect", "of": {"defect": "O on Cl's site"}, "method": {"name": "r²SCAN supercell at one k-point, searched from several starting structures in PBEsol, corrected for its size, and set against HSE06's band edges", "program": "VASP 6.6.1, with our DFT code for the band edges and the permittivity, and pydefect 0.10.1 for the correction"}, "notes": ["Charges from +3 to −1 were calculated, in a supercell of 80 atoms whose images lie 10.7 Å apart. There, at one mean-value k-point, away from Γ, VASP relaxed 18 defect structures with PBEsol, and then, with r²SCAN, the best at each charge that the defect held. A relaxation stops, often at its first step in the second functional, once it is predicted to gain under 4 meV more in the first or 8 meV in the second, and that gain is counted. One that runs out of steps may have up to 50 meV left. The size correction (after Kumagai and Oba) uses a static permittivity of 8.6 to 9.5 by axis.", "The remaining notes are on the crystal's structure and ground state.", "The gap in r²SCAN is typically 20 to 30% too narrow, by our tests."], "caution": "Some of these results are doubtful; see the notes after them.", "structure": {"cell": {"a": 7.592, "b": 7.681, "c": 7.591}, "sites": [["Li", "4a", 0, 0, 0], ["Li", "4c", 0, 0.3197, 0.25], ["O", "8f", 0, 0.2652, 0.507], ["H", "16h", 0.1004, 0.3147, 0.5705], ["Cl", "8g", 0.2389, 0.0248, 0.25]], "relaxed_in": "r²SCAN", "starting_structure": "a measured one from the Crystallography Open Database"}, "values": {"stable_charges": null, "transition_levels": null, "formation_energy_with_fermi_level_at_valence_band_top_eV": null, "formation_energy_with_fermi_level_in_mid_gap_eV": null}, "ground_state": {"method": "r²SCAN", "program": "our DFT code", "energy_above_hull_meV_per_atom": 0, "magnetic_order": "none"}, "notes_on_the_results": {"notes": ["The band edges are HSE06's, by our DFT code, 6.9 eV apart. Aligned by the mean electrostatic potential, HSE06's valence-band top lies 0.59 eV below r²SCAN's, and its conduction-band bottom 0.20 eV above r²SCAN's, whose gap is 6.15 eV with the supercell's settings. Unless it is said below, a deep level stays put while those edges move, so its depth changes by that edge's shift.", "The defect's levels aren't settled, since at a charge of +3 the whole cell rearranged. Started from the same rearrangement, the perfect supercell gains nothing that matters in PBEsol, so the rearrangement is the defect's own, and reaches too far for this cell.", "The study goes on without counting those runs of the defect, so none of the numbers below is settled. That leaves no calculated state at a charge of +3, though one there may be stable. It may lie far lower, so any formation energy below may be far too high, and any charge beyond those that were calculated is a guess. As the Fermi level rises through the gap, the defect's charge goes from +2 to +1, then −1. (+2/+1) lies 0.36 eV above the valence-band top and 6.58 eV below the conduction-band bottom. (+1/−1) lies 2.10 eV above the valence-band top and 4.84 eV below the conduction-band bottom. It takes more than one electron at once (negative U), and there the charge 0 lies 0.29 eV higher. A missing state could only deepen the acceptor level.", "At a charge of −1, it has 2 H at 1.06 Å and 2 Li at 1.98 Å, where Cl had 2 H at 2.21 Å and 4 Li at 2.53 to 2.90 Å (of which 2 Li are now 3.40 Å away), and lies 0.8 Å off the site, and one Li atom has moved 0.9 Å towards the defect's site. At a charge of +1, it has 2 H at 1.64 Å, 1 Cl at 1.68 Å and 1 Li at 2.01 Å, where Cl had 2 H at 2.21 Å and 4 Li at 2.53 to 2.90 Å (of which 3 Li are now 3.92 to 4.71 Å away), and lies 2.3 Å off the site. At a charge of +2, with one unpaired electron and 86% of the atoms' spin on one O and one Cl, it has 1 Cl at 1.58 Å, 2 H at 1.97 to 2.01 Å and 1 Li at 2.09 Å, where Cl had 2 H at 2.21 Å and 4 Li at 2.53 to 2.90 Å (of which 3 Li are now 3.90 to 4.96 Å away), and lies 2.4 Å off the site, and 2 H atoms have moved 0.7 Å away from the defect's site.", "Formation energy, not settled: 0.49 eV with the Fermi level in mid-gap (−0.60 eV at the valence-band top and −2.98 eV at the conduction-band bottom), under the conditions of growth that favour the defect most, with chemical potentials, counted from the elements at 0 K, of −1.10 eV for O and −1.36 eV for Cl, in equilibrium with O₂ gas at 1000 K and 1 bar, solid LiOH·H₂O from the Materials Project and solid Li₄(OH)₃Cl from the Materials Project. Under the conditions that favour it least, it costs 0.88 eV more. Where the energy is below zero, the defect would form until it had moved the Fermi level.", "At a charge of 0 the defect can capture an electron from the conduction-band bottom, which frees 5.13 eV. Its luminescence isn't settled, since its levels aren't, so these numbers are only for information. The atoms then move, by 5.1 amu^½ Å in mass-weighted distance, and give 3.22 eV to phonons, so the emission peaks at 1.91 eV. Of that relaxation, 0.63 eV is the correction for the cell's size, mostly for the ions' polarisation beyond it. The motion and its forces are only those within the cell. By the forces that set off that motion, the phonons' mean energy is 113 meV, and so the Huang–Rhys factor is 28. That makes the band 1.42 eV wide at half its height in the cold, and 1.44 eV at 300 K. The two states' parabolas cross 0.28 eV up, which is the classical barrier to capture without light. Any error in HSE06's gap passes into these energies. This capture is at the level (0/−1), 1.81 eV above the valence-band top and 5.13 eV below the conduction-band bottom. That isn't among the levels above, since the state at a charge of 0 misses being stable by 0.29 eV where it comes nearest. In that state, with one unpaired electron and 92% of the atoms' spin on one O, it has 2 H at 1.53 Å and 1 Li at 1.98 Å, where Cl had 2 H at 2.21 Å and 4 Li at 2.53 to 2.90 Å (of which 3 Li are now 3.24 to 3.64 Å away), and lies 1.1 Å off the site.", "These further numbers aren't settled. A state at a charge of +3 isn't counted, since the whole cell rearranged. If it is counted, then by r²SCAN's own states, at +3, +2, +1, 0 and −1, the uncounted state at a charge of +3 misses being stable by 1.34 eV.", "At a charge of +1 and +2 it has moved so far that it is really an interstitial beside a vacancy. Only the nearest neighbours are listed, so longer bonds may be left out."], "on_the_method": {"known_error": "This sort of defect wasn't checked systematically, but donors' levels deeper than 0.1 eV were 0.4 eV from measured ones on average, and anion vacancies' 0.6 eV; formation energies were 0.5 eV off for Schottky and Frenkel pairs, nearly all in halides, and a like calculation of neutral oxygen vacancies was 0.8 eV off."}}, "run_times": {"this_property": ["Our DFT code, r²SCAN single point (20 atoms, 36 k-points): 7 s on 4 vCPUs (AMD EPYC).", "Our DFT code, HSE06 single point with band energies (20 atoms, 32 k-points, bands at 1 k-point): 22 s on 16 vCPUs (AMD EPYC).", "Our DFT code, r²SCAN single point with band energies (20 atoms, 108 k-points, bands at 4 k-points): 10 s on 4 vCPUs (AMD EPYC).", "Our DFT code, r²SCAN DFPT Γ-point phonons, permittivity and Born charges with their ground state (20 atoms, 36 k-points, further k-points of its own for the field's response): 22 s on 16 vCPUs (AMD EPYC).", "pydefect, finite-size charge corrections, 22 runs: 2 to 3 s each on 4 vCPUs, summing to 52 s.", "Its runs, timed or not, include those on the perfect crystal, and any on an element, but not those behind its hull of competing phases."]}}